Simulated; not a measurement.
{"formula": "HfTi2Ni3PdAs4", "space_group": "Pm", "property": "band gap", "method": {"name": "HSE06, without phonons or spin–orbit coupling, but for the values that name the coupling", "program": "dft", "known_error": "In our tests HSE06 closed several narrow gaps, of up to 0.3 eV, and an optical one of 0.75 eV. A zero can also be false where the real crystal has a lower symmetry."}, "structure": {"cell": {"a": 6.271, "b": 3.762, "c": 7.183, "beta": 90.73}, "sites": [["Hf", "1a", 0, 0, 0], ["Ti", "1b", 0.0693, 0.5, 0.6213], ["Ti", "1b", 0.5606, 0.5, 0.4879], ["Ni", "1a", 0.9033, 0, 0.3679], ["Ni", "1b", 0.1521, 0.5, 0.2574], ["Ni", "1b", 0.6842, 0.5, 0.868], ["Pd", "1a", 0.3885, 0, 0.7491], ["As", "1a", 0.2862, 0, 0.4086], ["As", "1a", 0.7841, 0, 0.6745], ["As", "1b", 0.3013, 0.5, 0.9549], ["As", "1b", 0.7622, 0.5, 0.1915]], "relaxed_in": "r²SCAN", "starting_structure": "a calculated one from the Open Quantum Materials Database"}, "values": {"band_gap_eV": 0.0, "band_gap_with_spin_orbit_eV": 0.0}, "ground_state": {"method": "r²SCAN", "program": "dft", "energy_above_hull_meV_per_atom": 20, "band_gap_eV": 0.0, "band_gap_with_spin_orbit_eV": 0.0, "magnetic_order": "none"}, "notes_on_the_results": {"notes": ["The valence and conduction bands overlap, by at least 0.33 eV.", "When HSE06 is made self-consistent with spin–orbit coupling, any gap is still under 0.05 eV."]}, "run_times": {"this_property": ["HSE06 single point with band energies (11 atoms, 105 k-points, bands at 17 k-points): 49 s on 16 vCPUs (AMD EPYC).", "HSE06+SOC single point with band energies (11 atoms, 105 k-points, bands at 3 k-points): 4.9 min on 32 vCPUs (AMD EPYC).", "Together these used 2.8 vCPU-hours."]}}